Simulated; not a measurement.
{"formula": "Cu7Ag", "space_group": "C2/m", "property": "optical response and colour of a metal", "method": {"name": "r²SCAN", "program": "dft", "known_error": "In our tests on 21 metals, its reflectance near 633 nm missed the measured one by 4 percentage points in the median, but by 19 to 28 in copper, TiN and AuAl₂, and in an earlier test by 38 in VN."}, "notes": ["The spectrum is that of independent particles, without local fields or spin–orbit coupling. The free electrons' damping isn't calculated, but taken as 0.1 eV. The transitions between bands are smeared by 0.1 eV, and their lifetimes, which would smooth peaks and dips, are left out.", "A reflectance is a flat surface's at normal incidence, and the colour is that of its mirror reflection in daylight. They and ε are means over polarisations. The film is free-standing and has that mean ε, and the sunlight is AM1.5G. The sphere is far smaller than the wavelength, and a value for a range is a mean over photon energy.", "r²SCAN puts the filled d bands of Cu too high, so any transitions from them begin too low, in a true metal by some tenths of an eV.", "The lowest plasmon is taken as the first energy at which ε₁ rises through zero with an ε₂ under 2, or under 5 if that zero is sharp. The strongest peak of energy loss can lie far higher. Over 8 eV ε₁ often grazes zero, so the plasmon can be many eV wide, and another zero could have counted. Its energy hasn't been tested against measurement."], "structure": {"cell": {"a": 8.959, "b": 5.184, "c": 4.469, "beta": 109.66}, "sites": [["Cu", "2a", 0, 0, 0], ["Cu", "4e", 0.25, 0.25, 0], ["Cu", "4h", 0, 0.2403, 0.5], ["Cu", "4i", 0.2455, 0, 0.4862], ["Ag", "2b", 0, 0.5, 0]], "relaxed_in": "r²SCAN", "starting_structure": "a calculated one from the Open Quantum Materials Database"}, "values": {"unscreened_plasma_energy_of_free_electrons_eV": 8.61, "least_unscreened_plasma_energy_over_polarisations_eV": 8.39, "polarisation_of_plasmon_and_onset": "none, as they are those of the mean ε", "lowest_plasmon_eV": 9.53, "interband_onset_eV": null, "reflectance_percent": {"450 nm": 57, "550 nm": 66, "633 nm": 72, "650 nm": 74}, "permittivity_at_633_nm": {"ε1": -10, "ε2": 7.7}, "interband_ε2": {"0.5 eV": 9.3, "0.75 eV": 2.4, "1 eV": 0.9, "1.25 eV": 0.44, "1.5 eV": 0.3, "2 eV": 7.0, "3 eV": 6.4, "5 eV": 6.4}, "plasmonic_quality_−ε1/ε2_at_633_nm": 1.3, "colour_CIELAB": {"L*": 85, "a*": 0, "b*": 9, "C*": 9}, "sunlight_absorbed_by_an_opaque_piece_percent": 19, "daylight_through_a_10_nm_film_percent": 41, "width_of_hyperbolic_range_eV": 0.0, "absorption_of_a_small_sphere_in_water_um2_per_um3": {"400 to 700 nm": 29, "700 to 1350 nm": 1.0}, "mean_interband_ε2_from_800_to_2500_nm": 1.8}, "ground_state": {"method": "r²SCAN", "program": "dft", "energy_above_hull_meV_per_atom": 63, "magnetic_order": "none"}, "notes_on_the_results": {"notes": ["The DFT code found the electrons' ground state again for the spectrum, with its own PAW datasets, at the structure that an earlier build had relaxed. The spectrum's ε₁ includes, at each photon energy, the part from the empty bands above those that are summed, and from the atoms' cores where their datasets allow that.", "The free electrons' plasma energy is 8.61 eV (8.8 at 7° from c, 8.6 along b and 8.4 nearly perpendicular to the bc plane). With the transitions between bands, the lowest plasmon lies at 9.53 eV, where the mean ε₁ rises through zero and ε₂, with the free electrons' part, is 1.9.", "Up to 8 eV, the mean ε₂ of the transitions between bands has local peaks of 7.5 at 2.2 eV and 7.3 at 4.7 eV. It is already over 1 at 0.3 eV, the lowest energy that is looked at, so no onset is given. But it falls under 1 higher up. Counting only energies below 5 eV, it stays there longest from 0.97 eV, and that stretch ends at 1.65 eV. A clear window, in which it stays under 1 just above the plasmon, is looked for only where the plasmon lies under 5 eV.", "Between 0.5 and 5 eV, a small sphere of it in water absorbs with its most prominent peak at 3.88 eV, where its cross-section for each volume is 69 μm² per μm³ and ε is −1.7 + 5.4i. The sphere's plasmon needs ε₁ near −3.5 and a small ε₂.", "The remaining notes are on the crystal's structure and ground state.", "Another structure of this formula, one from OQMD in space group Pmmm, lies 13 meV per atom below the crystal."]}, "run_times": {"this_property": ["r²SCAN single point with independent-particle optics (8 atoms, 675 k-points, 34 empty bands, k·p interpolation between the k-points): 2.7 min on 16 vCPUs (Intel Xeon)."]}}